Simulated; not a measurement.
{"formula": "Mn2FeGe3", "space_group": "Cmmm", "property": "surface energy and work function", "of": {"face": "(1 1 0)", "termination": "half a plane of MnGe, with Ge at 1.46 Å beneath it as cut"}, "method": {"name": "r²SCAN on a slab", "program": "dft", "known_error": "In our r²SCAN tests on four faces of Fe and Ni, work functions were 0.25 to 1.0 eV too low, and Fe's mean surface energy matched measurement; other magnets' are untested."}, "notes": ["The slab was started in the crystal's magnetic order, and no other was tried at the face.", "The surface stress is rough: in our test on one face of a metal, it went from 0.8 to 1.9 N/m with the mesh and the thickness.", "The moments are sizes, for each element's outermost atoms, however deep those lie. Each is within a sphere whose radius is about 0.4 of its atom's shortest bond, so a change in that bond at the face changes the value by that alone.", "The cut leaves half of one plane on each side, and a face that ends in a whole plane can have very different values.", "The cut breaks 14.7 Mn–Ge (2.50 to 2.51 Å), 4.9 Fe–Ge (2.53 Å), 4.9 Mn–Fe (2.50 Å) and 4.9 Mn–Mn (2.53 Å) bonds per nm², for the two new faces together.", "The slab is bare and stoichiometric. A learned potential (PET-OMat) chose its cut and starting positions, from which r²SCAN relaxed it. A reconstruction may have been missed, and no other thickness was tried.", "The remaining notes are on the crystal's structure and ground state.", "r²SCAN puts the magnetic metals Cr, Fe and Co too low in energy beside many of their compounds, so one that has been made can seem unstable, most of all where that element is among its competing phases.", "r²SCAN can give a metal moments that are too large, or that the real one lacks, and can choose the wrong order."], "values": {"surface_energy_J_per_m2": 1.35, "work_function_eV": 4.53, "tensile_surface_stress_averaged_over_directions_N_per_m": 0.7, "outer_atoms_move_out_from_slab_middle_A": {"Mn": 0.1, "Ge": -0.01}, "moment_within_spheres_of_topmost_atoms_μB": {"Mn": 3.46, "Fe": {"least": 1.97, "greatest": 2.31}}, "their_moment_within_spheres_in_the_crystal_μB": {"Mn": 2.44, "Fe": 1.88}}, "structure": {"cell": {"a": 5.057, "b": 8.614, "c": 4.094}, "sites": [["Mn", "4e", 0.25, 0.25, 0], ["Fe", "2a", 0, 0, 0], ["Ge", "2b", 0.5, 0, 0], ["Ge", "4j", 0, 0.1654, 0.5]], "relaxed_in": "r²SCAN", "starting_structure": "a calculated one from the Open Quantum Materials Database", "slab": {"atoms": 36, "thickness_A": 13.1, "surface_cell": {"a": 4.99, "b": 8.19, "gamma": 90.0}}}, "ground_state": {"method": "r²SCAN", "program": "dft", "energy_above_hull_meV_per_atom": 54, "magnetic_order": "ferromagnetic"}, "notes_on_the_results": {"notes": ["Another cut of this face gives 1.32 J/m², as the mean of its two sides."]}, "run_times": {"this_property": ["The learned potential PET-OMat, first guess at the structure, which DFT may not use (6 atoms): 10 s on 4 vCPUs (AMD EPYC).", "The learned potential PET-OMat, screening and relaxations of candidate slabs, 3 runs (at most 96 atoms): from 36 s (1 face) to 2.6 min (12 faces) on 16 vCPUs (AMD EPYC), summing to 3.8 min.", "r²SCAN relaxation in a fixed cell (18 atoms, 64 k-points, spin-polarised, cell with vacuum, 5 steps): 1.9 min on 4 vCPUs (Intel Xeon 6975P-C).", "r²SCAN relaxation in a fixed cell, 3 runs (spin-polarised, cell with vacuum, 5 steps): from 46 s (18 atoms, 72 k-points) to 2.0 min (36 atoms, 40 k-points) on 16 vCPUs, summing to 4.4 min.", "r²SCAN single point, 5 runs (spin-polarised): from 82 s (6 atoms, 1,936 k-points) to 9.4 min (18 atoms, 154 k-points, cell with vacuum) on 4 vCPUs, summing to 21 min.", "r²SCAN single point, 2 runs (36 atoms, 77 k-points, spin-polarised, cell with vacuum): 1.7 to 1.9 min each on 16 vCPUs (AMD EPYC).", "r²SCAN single point, 2 runs (12 atoms, spin-polarised): 4 s (1,232 k-points) and 5 s (1,155 k-points) on one H100 GPU.", "r²SCAN relaxation in a fixed cell, 2 runs (spin-polarised, cell with vacuum, 5 steps): 61 s (18 atoms, 72 k-points) and 2.1 min (36 atoms, 40 k-points) on 16 vCPUs (Intel Xeon).", "r²SCAN single point, 3 runs (spin-polarised): from 38 s (18 atoms, 154 k-points, cell with vacuum) to 2.1 min (36 atoms, 77 k-points, cell with vacuum) on 16 vCPUs, summing to 3.5 min.", "Together these used 6.5 vCPU-hours and 9 s of an H100.", "These runs were for 6 cuts of its faces together."]}}